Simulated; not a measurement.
{"title": "First ligand exchange, on hydroxylated monoclinic HfO₂(-111), with 2.3 terminal OH and 2.3 bridging OH per nm²: Ru(EtCp)(dmpd) binds at O–H and loses dmpd as Hdmpd", "sort": "first ligand exchange", "process": "Steps of this sort occur in a precursor's half-cycle of atomic layer deposition. These molecules and this surface are one of many combinations that were calculated for comparison, and need not be a working process.", "equation": "O–H* + Ru(EtCp)(dmpd) → O–Ru(EtCp)* + Hdmpd", "notation": "A star marks what is bound to the surface. EtCp is ethylcyclopentadienyl and dmpd is 2,4-dimethylpentadienyl.", "surface": "hydroxylated monoclinic HfO₂(-111), with 2.3 terminal OH and 2.3 bridging OH per nm²", "molecules": ["Ru(EtCp)(dmpd), (2,4-dimethylpentadienyl)(ethylcyclopentadienyl)ruthenium (DER)", "Hdmpd, 2,4-dimethyl-1,3-pentadiene"], "series": [{"series": "on several surfaces: Ru(EtCp)(dmpd) binds at X–H and loses dmpd as Hdmpd", "what_changes": "the surface", "here": "hydroxylated monoclinic HfO₂(-111), with 2.3 terminal OH and 2.3 bridging OH per nm²"}], "method": {"slab": "The slab was cut from the bulk crystal, with 3 trilayers, of which the lowest is held. Water was split on it, at places that were sought with the learned potential PET-MAD and ranked in r²SCAN+rVV10. Its back has the same ending, which is held too. The cell has r²SCAN+rVV10's own lattice constants. A terminal OH can lean over to bridge two Hf at almost no change of energy, so an adsorbate can move it. On the like face of ZrO₂ every OH is bridging. For this record DFT relaxed all but the 45 held atoms of the slab's 126 (Hf₃₆H₁₂O₇₈), in a periodic cell of 11.87 by 12.09 Å at 114° (1.31 nm²) that is 30 Å high.", "dft": "Plane-wave PAW DFT in our DFT code, with a cutoff of 540 eV (around which the plane waves fade out), the Γ point alone, Gaussian smearing of 0.01 eV and a dipole correction. Each gas is one molecule in a box, at the same cutoff. Structures were converged on r²SCAN+rVV10's own forces, to 0.03 eV/Å unless a doubt says otherwise, by our optimiser, in which a learned potential only chooses the next point. Each energy is then a single point with a search for lower electronic states, magnetic ones included. The values in HSE06-D3(BJ), rev-vdW-DF2, RPBE and ωB97M-V are such single points on r²SCAN+rVV10's structures, and not those methods' own minima or saddles. RPBE has no dispersion term, so can put a state that dispersion binds, as it does a large adsorbed molecule, far too high.", "search": "Paths were searched with the potential PET-MAD (PET-MAD-S 1.6, learned from r²SCAN without spin), with D3(BJ) added. From 26 choices of reacting atoms it relaxed 224 poses with the bonds half made, tried to climb from 32 of them to saddles, and drove the bonds from 20 other starts, and found 42 paths, repeats included. The choices were of these sorts: at an OH bonded to one Hf, with that group's own hydrogen; at an OH bonded to two Hf, with that group's own hydrogen; at an OH bonded to two Hf, with the proton of a neighbour, an OH bonded to one Hf; at an OH bonded to one Hf, with the proton of a neighbour, an OH bonded to two Hf; at an O atom bonded to three Hf, with the proton of a neighbour, an OH bonded to two Hf; at an O atom bonded to three Hf, with the proton of a neighbour, an OH bonded to one Hf; at an OH bonded to one Hf, with that group's own hydrogen, from a start that also touches an O atom bonded to three Hf; at an OH bonded to two Hf, with that group's own hydrogen, from a start that also touches an OH bonded to one Hf; and 2 more. A second learned potential made 190 further searches for saddles and relaxed 200 poses of the adsorbed gas. The path that is given began as the second potential's proposal. 6 of the lowest paths were then tried in DFT. Each saddle has a negative curvature in DFT, and was followed down on both sides. A lower path, or another reaction altogether, may exist. Any barrier between the gas and the path's start wasn't searched for in DFT.", "zero_point_terms": "They are harmonic, from the vibrations of 16 atoms at and around the reacting bonds, with all the others held. Each is for r²SCAN+rVV10's own states, and needn't suit a method whose value is between others. None is given for a value whose free molecule isn't wholly among those atoms.", "warnings": "The optimiser's points go through the program's interface for dynamics, which can warn of a trajectory's energy whenever the search jumps to an unrelated structure. A real change of electronic state at a given structure shows against its single point, and is then listed as a doubt."}, "known_errors": ["This sort of step missed our check against measurements. Against 4 measured apparent activation energies, of silanes with silica's OH and of water with Al–CH₃, with zero-point terms added, r²SCAN+rVV10 was off by 0.27 eV on average (31% of their mean size), and too low in 2. On the same structures the error was 0.26 eV (30%) in HSE06-D3(BJ), 0.28 eV (33%) in rev-vdW-DF2, 0.48 eV (56%) in RPBE. Of 5 differences over 0.3 eV between those cases, r²SCAN+rVV10 had the right sign in 3, and was off by 0.45 eV (55%) on average. One reference was measured in supercritical CO₂, and one is our slope through two measured rates. No barrier of a metal precursor, or on a nitride, was checked. As a rough test of energies, one molecule's ligand exchanges in r²SCAN+rVV10 released this share of a whole cycle's measured heat, which includes the film's condensation: 72% for Al₂O₃.", "In 97 random steps of this kind, searched with one potential, a second search with twice the tries found a path more than 0.1 eV lower, or one with no barrier, in 16, where barriers averaged 0.9 eV. Three slower ones hadn't ended, and neither search can find a mechanism that wasn't among its routes.", "On our structures, mostly of non-metals, VASP's single points repeated 133 of r²SCAN+rVV10's barriers to 0.008 eV on average (1% of their mean size), and 159 reaction energies to 0.012 eV (1%). A finer k-mesh moved such values by under 0.01 eV on average (under 1%), and by 0.17 eV at most.", "Energies are electronic ones, extrapolated to no smearing, with no zero-point, thermal or entropy terms and no spin–orbit coupling. They hold for this slab and coverage, and the slab's size wasn't varied for this case."], "doubts": ["Some of these results are doubtful; see the notes after them."], "reacting_bonds": {"site_and_mechanism": "at an OH bonded to one Hf, with that group's own hydrogen", "bonds_to_form": ["H124–C144", "Ru127–O121"], "bonds_to_break": ["O121–H124"], "bonds_free_to_break_or_stay": ["Ru127–C144", "Ru127–C145", "Ru127–C147", "Ru127–C148", "Ru127–C150"]}, "outcome": "Two saddles were found on the path. The path's largest rise is from the path's start to the products apart.", "values": [{"quantity": "barrier", "definition": "The energy of saddle 1 less that of the path's start. It's the path's largest rise from a minimum to a later saddle. In RPBE and ωB97M-V, another of the path's saddles or minima gives a larger value, which is the one given.", "eV": {"r²SCAN+rVV10": 1.34, "HSE06-D3(BJ)": 1.34, "rev-vdW-DF2": 1.27, "RPBE": 1.53, "ωB97M-V": 1.48}, "agreement": "The slab's 4 methods with dispersion span 0.21 eV, or 16% of r²SCAN+rVV10's value.", "zero_point_term_to_add_eV": {"r²SCAN+rVV10": -0.04}}, {"quantity": "saddle's energy from the gas", "definition": "The energy of saddle 1 less that of the reactants apart. It's negative where the saddle lies below the gas's level. In RPBE and ωB97M-V, another of the path's saddles or minima gives a larger value, which is the one given.", "eV": {"r²SCAN+rVV10": 0.23, "HSE06-D3(BJ)": 0.04, "rev-vdW-DF2": 0.4, "RPBE": 1.98, "ωB97M-V": 0.3}, "agreement": "The slab's 4 methods with dispersion agree on the sign, and span 0.36 eV, or 157% of r²SCAN+rVV10's value. RPBE, without dispersion, has the same sign as r²SCAN+rVV10."}, {"quantity": "reverse barrier", "definition": "The energy of saddle 1 less that of the path's end. It's the largest such rise on the way back from the path's end. In RPBE and ωB97M-V, another of the path's saddles or minima gives a larger value, which is the one given.", "eV": {"r²SCAN+rVV10": 0.78, "HSE06-D3(BJ)": 0.56, "rev-vdW-DF2": 0.74, "RPBE": 0.62, "ωB97M-V": 0.7}, "agreement": "The slab's 4 methods with dispersion span 0.22 eV, or 28% of r²SCAN+rVV10's value.", "zero_point_term_to_add_eV": {"r²SCAN+rVV10": -0.06}}, {"quantity": "largest rise", "definition": "Each method's own largest rise from one state to a later one, between the reactants and the products, among the states that it calculated. In r²SCAN+rVV10 it's from the path's start to the products apart.", "eV": {"r²SCAN+rVV10": 2.34, "HSE06-D3(BJ)": 2.43, "rev-vdW-DF2": 2.12, "RPBE": 1.98, "ωB97M-V": 2.39}, "agreement": "The slab's 4 methods with dispersion span 0.31 eV, or 13% of r²SCAN+rVV10's value."}, {"quantity": "adsorption energy", "definition": "The energy of the path's start less that of the reactants apart. It's negative where the gas binds, before it reacts. Only places near the reacting sites were searched.", "eV": {"r²SCAN+rVV10": -1.11, "HSE06-D3(BJ)": -1.3, "rev-vdW-DF2": -0.87, "RPBE": 0.45, "ωB97M-V": -1.17}, "agreement": "The slab's 4 methods with dispersion agree on the sign, and span 0.43 eV, or 39% of r²SCAN+rVV10's value. RPBE, without dispersion, has the opposite sign to r²SCAN+rVV10."}, {"quantity": "reaction energy", "definition": "The energy of the products apart less that of the reactants apart. It's negative where the step releases energy. The surface after was relaxed from this path's end, and may not be in its lowest form.", "eV": {"r²SCAN+rVV10": 1.23, "HSE06-D3(BJ)": 1.13, "rev-vdW-DF2": 1.25, "RPBE": 1.46, "ωB97M-V": 1.22}, "agreement": "The slab's 4 methods with dispersion agree on the sign, and span 0.12 eV, or 10% of r²SCAN+rVV10's value. RPBE, without dispersion, has the same sign as r²SCAN+rVV10."}, {"quantity": "reaction energy to the lowest product found", "definition": "The same equation's energy, to the lowest product found, which DFT relaxed from a like state that this or another case had reached on the same face. This case's series take this value. In it O115 is bonded to Hf108, Hf92 and Ru127; O121 is bonded to H124, Hf97 and Hf107; Ru127 is bonded to O115, C132, C134, C128, C129, C133, O110 and O104.", "eV": {"r²SCAN+rVV10": -0.2, "HSE06-D3(BJ)": -0.29, "rev-vdW-DF2": 0.05, "RPBE": 0.79, "ωB97M-V": -0.3}, "agreement": "The slab's 4 methods with dispersion disagree on the sign, and span 0.35 eV, or 175% of r²SCAN+rVV10's value. RPBE, without dispersion, has the opposite sign to r²SCAN+rVV10."}, {"quantity": "reaction energy before anything leaves", "definition": "The energy of the path's end less that of the reactants apart.", "eV": {"r²SCAN+rVV10": -0.55, "HSE06-D3(BJ)": -0.53, "rev-vdW-DF2": -0.33, "RPBE": 1.36, "ωB97M-V": -0.4}, "agreement": "The slab's 4 methods with dispersion agree on the sign, and span 0.22 eV, or 40% of r²SCAN+rVV10's value. RPBE, without dispersion, has the opposite sign to r²SCAN+rVV10."}, {"quantity": "desorption energy of what leaves", "definition": "The energy of the products apart less that of the path's end. It includes the surface's relaxation afterwards, and no barrier to it was searched for.", "eV": {"r²SCAN+rVV10": 1.78, "HSE06-D3(BJ)": 1.66, "rev-vdW-DF2": 1.58, "RPBE": 0.1, "ωB97M-V": 1.62}, "agreement": "The slab's 4 methods with dispersion agree on the sign, and span 0.20 eV, or 11% of r²SCAN+rVV10's value. RPBE, without dispersion, has the same sign as r²SCAN+rVV10."}], "notes": ["DFT's first path began with a bond already parted or formed, and the way there raised its top to +0.23 eV from the reactants apart in r²SCAN+rVV10. It then tried the proposed paths that start whole and whose saddles lay below that. That gave a path whose saddles and end reach +0.20 eV, and whose last energy, with any further reactions, is +0.88 eV. It was less sound or not clearly better, so this record gives the first. The first's last energy is +1.23 eV.", "No rate is given, since the barrier or the vibrations that were calculated don't support one."], "states": {"about": "All of these are r²SCAN+rVV10's, unless a key names another method. An atom's number is its place in the cell, and a bonded neighbour is any atom within about 1.3 times the sum of the covalent radii, which at a saddle can be a mere contact. Energies count from the surface before the step, with any arriving gas far away. An imaginary wavenumber is from DFT's curvature along a direction that the optimiser's model gave, so its size is a lower limit. Stiff vibrations are the harmonic ones above 1300 cm⁻¹, of the atoms around the reacting bonds alone. A slab's gap and edges are those of the whole thin slab at its k-points, surface states and underside included, so they aren't the material's own. Where a molecule has no bound empty level, its LUMO is a state of its box. The dipole is the whole cell's, and is positive where its positive end is on top.", "in_order": [{"state": "the surface before the step", "is": "a minimum", "lengths_Å": {"O121–H124": 0.96}, "stiff_vibrations_per_cm": [3840], "bonded_neighbours_Å": {"O121": "H124 0.96, Hf97 2.03", "H124": "O121 0.96"}, "bader_charges_e": {"O121": -1.25, "H124": 0.57}, "gap_eV": {"r²SCAN+rVV10": 4.86, "HSE06-D3(BJ)": 5.98}, "band_edges_from_the_vacuum_eV": {"r²SCAN+rVV10": {"highest_filled": -7.01, "lowest_empty": -2.15}, "HSE06-D3(BJ)": {"highest_filled": -7.74, "lowest_empty": -1.76}}, "dipole_e_Å": 0.01}, {"state": "the arriving gas", "is": "a molecule of RuC₁₄H₂₀", "lengths_Å": {"Ru127–C144": 2.15, "Ru127–C145": 2.15, "Ru127–C147": 2.19, "Ru127–C148": 2.16, "Ru127–C150": 2.16}, "bonded_neighbours_Å": {"Ru127": "10 C at 2.15 to 2.25", "C144": "H152 1.08, H151 1.09, C145 1.43, Ru127 2.15", "C145": "C147 1.43, C144 1.43, C146 1.50, Ru127 2.15", "C147": "H156 1.09, C145 1.43, C148 1.43, Ru127 2.19", "C148": "C150 1.43, C147 1.43, C149 1.51, Ru127 2.16", "C150": "H160 1.08, H161 1.09, C148 1.43, Ru127 2.16"}, "bader_charges_e": {"Ru127": 0.73, "C144": -0.11, "C145": -0.08, "C147": -0.11, "C148": -0.08, "C150": -0.12}, "homo_lumo_gap_eV": {"r²SCAN+rVV10": 3.93, "HSE06-D3(BJ)": 4.75}}, {"state": "the path's start", "is": "a minimum", "energy_eV": -1.11, "lengths_Å": {"H124–C144": 2.55, "Ru127–O121": 3.64, "O121–H124": 0.97, "Ru127–C144": 2.15, "Ru127–C145": 2.17, "Ru127–C147": 2.19, "Ru127–C148": 2.15, "Ru127–C150": 2.17}, "bonded_neighbours_Å": {"O121": "H124 0.97, Hf97 2.02", "H124": "O121 0.97", "Ru127": "10 C at 2.15 to 2.25", "C144": "H152 1.08, H151 1.09, C145 1.43, Ru127 2.15", "C145": "C147 1.43, C144 1.43, C146 1.50, Ru127 2.17", "C147": "H156 1.09, C145 1.43, C148 1.43, Ru127 2.19", "C148": "C150 1.43, C147 1.43, C149 1.50, Ru127 2.15", "C150": "H160 1.08, H161 1.09, C148 1.43, Ru127 2.17"}, "bader_charges_e": {"O121": -1.28, "H124": 0.58, "Ru127": 0.73, "C144": -0.21, "C145": -0.07, "C147": -0.11, "C148": -0.08, "C150": -0.12, "sum over the atoms from the gas": 0.04}, "gap_eV": {"r²SCAN+rVV10": 3.16, "HSE06-D3(BJ)": 4.19}, "dipole_e_Å": 0.47}, {"state": "saddle 1", "is": "a saddle", "energy_eV": 0.23, "lengths_Å": {"H124–C144": 2.04, "Ru127–O121": 3.06, "O121–H124": 0.97, "Ru127–C144": 3.29, "Ru127–C145": 2.68, "Ru127–C147": 2.16, "Ru127–C148": 2.14, "Ru127–C150": 2.15}, "angles_deg": {"O121–H124–C144": 169, "Ru127–C144–H124": 60, "H124–O121–Ru127": 70, "C144–Ru127–O121": 56, "C145–Ru127–O121": 75, "C147–Ru127–O121": 106, "C148–Ru127–O121": 115, "C150–Ru127–O121": 88}, "imaginary_wavenumber_per_cm": 40, "bonded_neighbours_Å": {"O121": "H124 0.97, Hf97 2.02", "H124": "O121 0.97", "Ru127": "8 C at 2.10 to 2.23", "C144": "H152 1.08, H151 1.09, C145 1.36", "C145": "C144 1.36, C147 1.45, C146 1.51", "C147": "H156 1.09, C148 1.43, C145 1.45, Ru127 2.16", "C148": "C150 1.42, C147 1.43, C149 1.50, Ru127 2.14", "C150": "H160 1.08, H161 1.09, C148 1.42, Ru127 2.15"}, "bader_charges_e": {"O121": -1.28, "H124": 0.57, "Ru127": 0.71, "C144": -0.12, "C145": -0.04, "C147": -0.14, "C148": -0.08, "C150": -0.16}, "gap_eV": {"r²SCAN+rVV10": 2.06, "HSE06-D3(BJ)": 2.99}, "dipole_e_Å": 0.18}, {"state": "intermediate 1", "is": "a minimum", "energy_eV": -0.45, "lengths_Å": {"H124–C144": 2.34, "Ru127–O121": 2.17, "O121–H124": 0.97, "Ru127–C144": 3.93, "Ru127–C145": 3.11, "Ru127–C147": 2.2, "Ru127–C148": 2.12, "Ru127–C150": 2.19}}, {"state": "saddle 2", "is": "a saddle", "energy_eV": 0.04, "lengths_Å": {"H124–C144": 1.38, "Ru127–O121": 2.14, "O121–H124": 1.26, "Ru127–C144": 3.44, "Ru127–C145": 2.9, "Ru127–C147": 2.29, "Ru127–C148": 2.14, "Ru127–C150": 2.17}, "angles_deg": {"O121–H124–C144": 162, "Ru127–C144–H124": 47, "H124–O121–Ru127": 101, "C144–Ru127–O121": 49, "C145–Ru127–O121": 69, "C147–Ru127–O121": 96, "C148–Ru127–O121": 109, "C150–Ru127–O121": 85}, "imaginary_wavenumber_per_cm": 1190, "bonded_neighbours_Å": {"O121": "H124 1.26, Hf97 2.03, Ru127 2.14", "H124": "O121 1.26, C144 1.38", "Ru127": "8 C at 2.11 to 2.29, O121 2.14", "C144": "H152 1.08, H151 1.10, H124 1.38, C145 1.43", "C145": "C147 1.40, C144 1.43, C146 1.50", "C147": "H156 1.09, C145 1.40, C148 1.44, Ru127 2.29", "C148": "C150 1.42, C147 1.44, C149 1.50, Ru127 2.14", "C150": "H160 1.08, H161 1.09, C148 1.42, Ru127 2.17"}, "bader_charges_e": {"O121": -1.21, "H124": 0.42, "Ru127": 0.84, "C144": -0.21, "C145": 0.0, "C147": -0.12, "C148": -0.08, "C150": -0.13}, "gap_eV": {"r²SCAN+rVV10": 2.33, "HSE06-D3(BJ)": 3.25}, "dipole_e_Å": 0.45}, {"state": "the path's end", "is": "a minimum", "energy_eV": -0.55, "lengths_Å": {"H124–C144": 1.09, "Ru127–O121": 2.07, "O121–H124": 2.19, "Ru127–C144": 3.22, "Ru127–C145": 2.32, "Ru127–C147": 2.16, "Ru127–C148": 2.16, "Ru127–C150": 2.17}, "bonded_neighbours_Å": {"O121": "Hf97 1.92, Ru127 2.07", "H124": "C144 1.09", "Ru127": "O121 2.07, 9 C at 2.16 to 2.32", "C144": "H152 1.09, H124 1.09, H151 1.09, C145 1.51", "C145": "C147 1.41, C146 1.50, C144 1.51, Ru127 2.32", "C147": "H156 1.09, C145 1.41, C148 1.43, Ru127 2.16", "C148": "C150 1.42, C147 1.43, C149 1.50, Ru127 2.16", "C150": "H160 1.08, H161 1.09, C148 1.42, Ru127 2.17"}, "bader_charges_e": {"O121": -1.2, "H124": 0.02, "Ru127": 0.96, "C144": 0.01, "C145": -0.05, "C147": -0.1, "C148": -0.08, "C150": -0.12}, "gap_eV": {"r²SCAN+rVV10": 2.78, "HSE06-D3(BJ)": 3.91}, "dipole_e_Å": 0.86}, {"state": "the surface after the step", "is": "a minimum", "lengths_Å": {"Ru127–O121": 1.86}, "bonded_neighbours_Å": {"O121": "Ru127 1.86, Hf97 2.02", "Ru127": "O121 1.86, C128 2.12, C129 2.13, C134 2.13, C133 2.14, C132 2.14"}, "bader_charges_e": {"O121": -1.2, "Ru127": 0.69}, "gap_eV": {"r²SCAN+rVV10": 2.11, "HSE06-D3(BJ)": 3.25}, "band_edges_from_the_vacuum_eV": {"r²SCAN+rVV10": {"highest_filled": -4.4, "lowest_empty": -2.29}, "HSE06-D3(BJ)": {"highest_filled": -4.97, "lowest_empty": -1.72}}, "dipole_e_Å": 0.33}, {"state": "the leaving gas", "is": "a molecule of C₇H₁₂", "lengths_Å": {"H124–C144": 1.1}, "bonded_neighbours_Å": {"H124": "C144 1.10", "C144": "H152 1.09, H151 1.09, H124 1.10, C145 1.50", "C145": "C147 1.34, C144 1.50, C146 1.50", "C147": "H156 1.09, C145 1.34, C148 1.46", "C148": "C150 1.34, C147 1.46, C149 1.50", "C150": "H160 1.08, H161 1.08, C148 1.34"}, "bader_charges_e": {"H124": 0.0, "C144": 0.03, "C145": -0.01, "C147": -0.04, "C148": -0.01, "C150": -0.05}, "homo_lumo_gap_eV": {"r²SCAN+rVV10": 4.33, "HSE06-D3(BJ)": 5.13}}]}, "structures": {"about": "Positions in Å of the reacting groups and the atoms that hold them, with the vacuum along +z. The slab is periodic in its plane, so two bonded atoms may be printed a cell apart. The minima and saddles are r²SCAN+rVV10's.", "the path's start": "Hf97 8.26 9.27 14.81; O121 7.92 8.72 16.72; H124 8.52 8.92 17.46; Ru127 9.10 10.57 19.62; C128 7.22 11.35 18.74; C129 7.68 12.32 19.68; C130 7.97 13.75 19.39; C131 6.69 14.59 19.32; C132 7.72 11.67 20.96; C133 7.28 10.32 20.80; C134 6.97 10.12 19.41; H135 7.12 11.53 17.68; H136 8.64 14.16 20.16; H137 8.49 13.83 18.44; H138 6.16 14.59 20.28; H139 6.01 14.17 18.58; H140 6.91 15.62 19.04; H141 8.02 12.14 21.89; H142 7.18 9.59 21.58; H143 6.60 9.22 18.95; C144 10.39 10.60 17.90; C145 11.01 11.36 18.95; C146 11.36 12.80 18.75; C147 11.20 10.77 20.23; C148 10.66 9.52 20.68; C149 10.65 9.25 22.16; C150 10.03 8.61 19.77; H151 9.97 11.23 17.11; H152 10.74 9.62 17.60; H153 10.65 13.28 18.08; H154 12.35 12.88 18.29; H155 11.37 13.36 19.70; H156 11.57 11.43 21.01; H157 10.63 10.17 22.74; H158 11.54 8.69 22.44; H159 9.78 8.65 22.43; H160 10.52 8.30 18.86; H161 9.46 7.82 20.24", "saddle 1": "Hf97 8.25 9.28 14.80; O121 7.96 8.72 16.72; H124 8.72 8.67 17.32; Ru127 7.19 9.73 19.50; C128 6.24 11.22 18.17; C129 6.65 11.89 19.35; C130 7.49 13.12 19.40; C131 6.63 14.39 19.35; C132 6.02 11.21 20.44; C133 5.18 10.16 19.91; C134 5.30 10.18 18.49; H135 6.62 11.47 17.19; H136 8.09 13.12 20.32; H137 8.18 13.12 18.56; H138 5.96 14.45 20.22; H139 6.00 14.38 18.46; H140 7.24 15.29 19.33; H141 6.12 11.48 21.49; H142 4.55 9.50 20.49; H143 4.78 9.53 17.79; C144 10.10 8.36 18.79; C145 9.85 9.45 19.58; C146 10.61 10.73 19.31; C147 8.96 9.50 20.72; C148 7.96 8.57 21.14; C149 7.39 8.71 22.52; C150 7.33 7.70 20.20; H151 10.81 8.45 17.98; H152 9.71 7.38 19.02; H153 11.18 10.65 18.38; H154 11.33 10.91 20.11; H155 9.94 11.59 19.26; H156 9.19 10.29 21.43; H157 7.55 9.71 22.93; H158 7.87 7.99 23.20; H159 6.32 8.49 22.53; H160 7.88 7.17 19.44; H161 6.45 7.17 20.55", "saddle 2": "Hf97 8.26 9.28 14.87; O121 8.18 8.61 16.79; H124 9.21 7.95 17.08; Ru127 7.45 9.14 18.73; C128 6.58 11.10 18.06; C129 7.41 11.36 19.17; C130 8.54 12.33 19.21; C131 8.07 13.73 19.63; C132 6.91 10.55 20.25; C133 5.76 9.83 19.80; C134 5.56 10.15 18.41; H135 6.74 11.54 17.09; H136 9.30 11.97 19.91; H137 9.00 12.39 18.22; H138 7.60 13.70 20.62; H139 7.35 14.12 18.92; H140 8.92 14.42 19.68; H141 7.32 10.54 21.25; H142 5.14 9.17 20.39; H143 4.74 9.80 17.79; C144 10.16 7.24 17.79; C145 10.18 8.17 18.87; C146 11.31 9.15 18.91; C147 9.22 8.28 19.89; C148 7.98 7.60 20.11; C149 7.44 7.55 21.51; C150 7.26 7.00 19.04; H151 11.16 7.14 17.35; H152 9.69 6.28 17.97; H153 11.70 9.35 17.91; H154 12.14 8.72 19.48; H155 11.03 10.09 19.38; H156 9.51 8.95 20.70; H157 7.74 8.42 22.11; H158 7.83 6.66 22.02; H159 6.35 7.47 21.52; H160 7.76 6.49 18.24; H161 6.28 6.58 19.29", "the path's end": "Hf97 8.25 9.26 14.93; O121 8.04 8.77 16.77; H124 9.72 7.41 17.12; Ru127 7.79 9.07 18.81; C128 6.74 10.97 18.14; C129 7.62 11.34 19.18; C130 8.64 12.43 19.12; C131 8.02 13.78 19.51; C132 7.25 10.55 20.32; C133 6.11 9.75 19.98; C134 5.80 9.99 18.61; H135 6.82 11.35 17.13; H136 9.47 12.20 19.78; H137 9.04 12.50 18.10; H138 7.62 13.75 20.53; H139 7.21 14.04 18.83; H140 8.77 14.58 19.46; H141 7.73 10.60 21.29; H142 5.58 9.09 20.65; H143 4.98 9.55 18.06; C144 10.43 7.42 17.96; C145 10.05 8.53 18.91; C146 10.97 9.72 18.91; C147 9.33 8.27 20.10; C148 8.18 7.43 20.16; C149 7.50 7.23 21.49; C150 7.62 6.91 18.96; H151 11.44 7.61 17.58; H152 10.41 6.44 18.44; H153 10.90 10.26 17.96; H154 12.02 9.40 18.99; H155 10.74 10.42 19.71; H156 9.55 8.86 20.99; H157 7.60 8.10 22.14; H158 7.95 6.38 21.99; H159 6.44 7.00 21.36; H160 8.23 6.50 18.18; H161 6.64 6.46 19.04"}, "notes_on_the_results": {"doubts": ["At saddle 1 none of the step's own bonds is clearly forming or breaking: each is either well beyond a bond's length or little changed by the unstable mode, in which H151 moves most. So it's either a very loose saddle or that of another motion on the way, such as a group's turning. Values that rest on it are this path's, and a better path may lie lower.", "This path's product lies 1.4 eV above the lowest that was found in r²SCAN+rVV10, so the rise to it is this path's alone, and the step's may be far lower."]}, "run_times": ["search for the step's paths with the learned potential PET-MAD and D3(BJ) (161 atoms): 10,651 s on 16 vCPUs (AMD EPYC).", "first guesses at the step's saddles with the learned potential PET-MAD and D3(BJ), 2 runs (161 atoms): 672 to 998 s each on 16 vCPUs (AMD EPYC).", "searches for saddles and their ends with a learned potential, and not DFT, 3 runs (161 atoms): 32 to 472 s each on one shared H100.", "turning groups about their bonds, with no energies: 4 s on 4 vCPUs (AMD EPYC).", "relaxations with a learned potential, and not DFT, 2 runs (142 to 161 atoms): 38 to 53 s each on one shared H100.", "checks of the proposed structures with the learned potential PET-MAD and D3(BJ), 2 runs (161 atoms): 211 to 659 s each on 8 vCPUs (AMD EPYC).", "r²SCAN+rVV10 relaxation in our DFT code, with the learned potential PET-MAD choosing the steps, 13 runs (126 to 161 atoms): 46 to 351 s each on 16 vCPUs (AMD EPYC, Intel Xeon).", "r²SCAN+rVV10 single point in our DFT code, with a search for lower electronic states, 23 runs (126 to 161 atoms): 105 to 930 s each on 16 vCPUs (AMD EPYC, Intel Xeon).", "r²SCAN+rVV10 relaxation of a molecule in our DFT code, with the learned potential PET-MAD choosing the steps (35 atoms): 99 s on 16 vCPUs (Intel Xeon).", "r²SCAN+rVV10 single point of a molecule in our DFT code, with a search for lower electronic states (35 atoms): 72 s on 16 vCPUs (AMD EPYC).", "r²SCAN+rVV10 search for saddles and their ends in our DFT code, with the learned potential PET-MAD choosing the steps, 4 runs (161 atoms): 2,099 to 6,819 s each on 16 vCPUs (AMD EPYC).", "search for the lowest product with the learned potential PET-MAD and D3(BJ) (161 atoms): 1,059 s on 16 vCPUs (AMD EPYC).", "relaxations with the learned potential PET-MAD and D3(BJ) (142 atoms): 148 s on 16 vCPUs (AMD EPYC).", "r²SCAN+rVV10 relaxation of a molecule in our DFT code, with the learned potential PET-MAD choosing the steps, 4 runs (19 atoms): 32 to 54 s each on 8 vCPUs (AMD EPYC, Intel Xeon).", "r²SCAN+rVV10 single point of a molecule in our DFT code, with a search for lower electronic states, 4 runs (19 atoms): 47 to 143 s each on 8 vCPUs (AMD EPYC, Intel Xeon).", "rev-vdW-DF2 single point in our DFT code, with a search for lower electronic states, 2 runs (126 to 142 atoms): 71 to 72 s each on 16 vCPUs (AMD EPYC).", "RPBE single point in our DFT code, with a search for lower electronic states, 2 runs (126 to 142 atoms): 58 to 60 s each on 16 vCPUs (AMD EPYC).", "HSE06-D3(BJ) single point in our DFT code, with a search for lower electronic states (142 atoms): 27 s on one H100.", "ωB97M-V single point in our DFT code, with a search for lower electronic states (142 atoms): 79 s on one H100.", "rev-vdW-DF2 single point of a molecule in our DFT code, with a search for lower electronic states (35 atoms): 35 s on 16 vCPUs (AMD EPYC).", "RPBE single point of a molecule in our DFT code, with a search for lower electronic states (35 atoms): 14 s on 16 vCPUs (AMD EPYC).", "HSE06-D3(BJ) single point of a molecule in our DFT code, with a search for lower electronic states (35 atoms): 14 s on one H200.", "ωB97M-V single point of a molecule in our DFT code, with a search for lower electronic states (35 atoms): 23 s on one H200.", "rev-vdW-DF2 single point of a molecule in our DFT code, with a search for lower electronic states, 2 runs (19 atoms): 54 to 63 s each on 8 vCPUs (AMD EPYC, Intel Xeon).", "RPBE single point of a molecule in our DFT code, with a search for lower electronic states, 2 runs (19 atoms): 11 to 19 s each on 8 vCPUs (AMD EPYC).", "HSE06-D3(BJ) single point of a molecule in our DFT code, with a search for lower electronic states, 2 runs (19 atoms): 30 to 75 s each on 8 vCPUs (AMD EPYC).", "ωB97M-V single point of a molecule in our DFT code, with a search for lower electronic states, 2 runs (19 atoms): 96 to 227 s each on 8 vCPUs (AMD EPYC).", "HSE06-D3(BJ) single point in our DFT code, with a search for lower electronic states (126 atoms): 18 s on one H200.", "ωB97M-V single point in our DFT code, with a search for lower electronic states (126 atoms): 56 s on one H200.", "rev-vdW-DF2 single points on 5 structures in our DFT code, with a search for lower electronic states, 2 runs (161 atoms): 473 to 1,471 s each on 16 vCPUs (AMD EPYC, Intel Xeon).", "RPBE single points on 5 structures in our DFT code, with a search for lower electronic states, 2 runs (161 atoms): 361 to 412 s each on 16 vCPUs (AMD EPYC, Intel Xeon).", "HSE06-D3(BJ) single points on 5 structures in our DFT code, with a search for lower electronic states, 2 runs (161 atoms): 114 to 133 s each on one H200.", "ωB97M-V single points on 5 structures in our DFT code, with a search for lower electronic states, 2 runs (161 atoms): 329 to 374 s each on one H200.", "r²SCAN+rVV10 force constants by finite differences in our DFT code, 12 runs (35 to 161 atoms): 236 to 2,179 s each on 16 vCPUs (AMD EPYC, Intel Xeon).", "r²SCAN+rVV10 force constants by finite differences in our DFT code, 2 runs (19 atoms): 441 to 492 s each on 8 vCPUs (AMD EPYC, Intel Xeon)."]}